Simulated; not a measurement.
{"formula": "BaMg4Au", "space_group": "Pmma", "property": "optical response and colour of a metal", "method": {"name": "r²SCAN", "program": "dft", "known_error": "In our tests on 21 metals, its reflectance near 633 nm missed the measured one by 4 percentage points in the median, but by 19 to 28 in copper, TiN and AuAl₂, and in an earlier test by 38 in VN."}, "notes": ["The spectrum is that of independent particles, without local fields or spin–orbit coupling. The free electrons' damping isn't calculated, but taken as 0.1 eV. The transitions between bands are smeared by 0.1 eV, and their lifetimes, which would smooth peaks and dips, are left out.", "A reflectance is a flat surface's at normal incidence, and the colour is that of its mirror reflection in daylight. They and ε are means over polarisations. The film is free-standing and has that mean ε, and the sunlight is AM1.5G. The sphere is far smaller than the wavelength, and a value for a range is a mean over photon energy.", "The lowest plasmon is taken as the first energy at which ε₁ rises through zero with an ε₂ under 2, or under 5 if that zero is sharp. The strongest peak of energy loss can lie far higher. Over 8 eV ε₁ often grazes zero, so the plasmon can be many eV wide, and another zero could have counted. Its energy hasn't been tested against measurement."], "values": {"unscreened_plasma_energy_of_free_electrons_eV": 3.82, "least_unscreened_plasma_energy_over_polarisations_eV": 2.41, "polarisation_of_plasmon_and_onset": "along b", "lowest_plasmon_eV": 9.17, "interband_onset_eV": null, "reflectance_percent": {"450 nm": 64, "550 nm": 67, "633 nm": 67, "650 nm": 67}, "permittivity_at_633_nm": {"ε1": -11, "ε2": 16}, "interband_ε2": {"0.5 eV": 71, "0.75 eV": 43, "1 eV": 32, "1.25 eV": 26, "1.5 eV": 24, "2 eV": 15, "3 eV": 6.8, "5 eV": 2.0}, "plasmonic_quality_−ε1/ε2_at_633_nm": 0.71, "colour_CIELAB": {"L*": 85, "a*": 0, "b*": 2, "C*": 2}, "sunlight_absorbed_by_an_opaque_piece_percent": 31, "daylight_through_a_10_nm_film_percent": 30, "width_of_hyperbolic_range_eV": 0.0, "absorption_of_a_small_sphere_in_water_um2_per_um3": {"400 to 700 nm": 21, "700 to 1350 nm": 4.9}, "mean_interband_ε2_from_800_to_2500_nm": 36}, "structure": {"cell": {"a": 8.908, "b": 4.46, "c": 8.22}, "sites": [["Ba", "2e", 0.25, 0, 0.4082], ["Mg", "2a", 0, 0, 0], ["Mg", "2f", 0.25, 0.5, 0.0438], ["Mg", "4j", 0.0688, 0.5, 0.7267], ["Au", "2e", 0.25, 0, 0.8175]], "relaxed_in": "r²SCAN", "starting_structure": "a calculated one from the Alexandria database"}, "ground_state": {"method": "r²SCAN", "program": "dft", "energy_above_hull_meV_per_atom": 15, "magnetic_order": "none"}, "notes_on_the_results": {"notes": ["The free electrons' plasma energy is 3.82 eV (3.9 along a, 4.7 along b and 2.4 along c). The plasmon is given for light polarised along b, where the crystal conducts best. With the transitions between bands, the lowest plasmon lies at 9.17 eV, where that polarisation's ε₁ rises through zero and ε₂, with the free electrons' part, is 0.66.", "For light polarised along b, the ε₂ of the transitions between bands is already over 1 at 0.3 eV, the lowest energy that is looked at, so no onset is given. A clear window, in which it stays under 1 just above the plasmon, is looked for only where the plasmon lies under 5 eV.", "At 633 nm, depending on the polarisation, it reflects 68% along a, 70% along b and 64% along c, a contrast of 6 points.", "Between 0.5 and 5 eV, a small sphere of it in water absorbs with its most prominent peak at 4.73 eV, where its cross-section for each volume is 219 μm² per μm³ and ε is −2.9 + 2.0i for the polarisation that absorbs most. The sphere's plasmon needs ε₁ near −3.5 and a small ε₂."]}, "run_times": {"this_property": ["r²SCAN single point with independent-particle optics (12 atoms, 200 k-points, 100 empty bands, k·p interpolation between the k-points): 44 min on 4 vCPUs (AMD EPYC)."]}}